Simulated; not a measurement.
{"series": "Nb adatoms at steps of Re", "what_changes": "the step", "about": "These values are gathered from the members' own records, and the series may have further members that aren't given here. A pair of members is compared in the methods that have both. The methods disagree on it if two put it in opposite orders, each by more than any stated margin, and it's otherwise too close to tell if one is within that margin. Signs are counted likewise. A percentage is null where the mean size is within the margin. Agreement between methods doesn't show that they're right.", "quantities": [{"quantity": "barrier for hopping along the step's foot, in eV", "methods_and_checks": ["Plane-wave PAW in the DFT code. Sites and paths were searched on a learned potential that was corrected to each member's first method, and were converged in every semilocal one, while any hybrid's values are single points. The steps lie only four to six rows apart, and wider terraces weren't tried. That, the slab's thinness and its k-mesh can each move a small value by a large part of itself. A barrier for hopping is the highest saddle on the lowest route that was found from the adatom's lowest site to a copy of it, less that site's energy. Against 5 measured barriers along steps, r²SCAN+rVV10's median error is 35% (0.27 eV), and against 10 measured Ehrlich–Schwoebel barriers it is 0.15 eV (120% of their mean size), with 0.68 eV the worst. PBEsol's are 39% and 136%, and RPBE's 30% and 98%. Always guessing the median measured value would err by 18% and 0.05 eV (44%), so both miss our marks. It was noticed afterwards that one measured descent probably counts from a trap at the step's brink. Counted so, r²SCAN+rVV10's median error falls to 0.10 eV (85%), which still misses. Real steps have kinks, at which descent can be easier."], "members": [{"member": "a B step (with a triangular microfacet) of Re(0001)", "r²SCAN+rVV10": 0.266, "PBEsol": 0.232, "RPBE": 0.233}, {"member": "an A step (with a square microfacet) of Re(0001)", "r²SCAN+rVV10": 0.469, "PBEsol": 0.519, "RPBE": 0.488}], "agreement": {"margin": 0.02, "all methods": {"on_each_member's_sign": {"agree": 2, "disagree": 0}, "on_each_pair's_order": {"agree": 1, "disagree": 0}}, "PBEsol against r²SCAN+rVV10": {"on_each_member's_sign": {"agree": 2, "disagree": 0}, "on_each_pair's_order": {"agree": 1, "disagree": 0}, "mean_difference": 0.008, "mean_absolute_difference_as_percent_of_the_mean_size": 11.4, "mean_absolute_difference_in_changes_between_members_as_percent_of_their_mean_size": 41.4}, "RPBE against r²SCAN+rVV10": {"on_each_member's_sign": {"agree": 2, "disagree": 0}, "on_each_pair's_order": {"agree": 1, "disagree": 0}, "mean_difference": -0.007, "mean_absolute_difference_as_percent_of_the_mean_size": 7.1, "mean_absolute_difference_in_changes_between_members_as_percent_of_their_mean_size": 25.6}}}, {"quantity": "Ehrlich–Schwoebel barrier, by a hop, in eV", "methods_and_checks": ["Plane-wave PAW in the DFT code. Sites and paths were searched on a learned potential that was corrected to each member's first method, and were converged in every semilocal one, while any hybrid's values are single points. The steps lie only four to six rows apart, and wider terraces weren't tried. That, the slab's thinness and its k-mesh can each move a small value by a large part of itself. An Ehrlich–Schwoebel barrier is the descent's saddle less that of the terrace's hop. Against 5 measured barriers along steps, r²SCAN+rVV10's median error is 35% (0.27 eV), and against 10 measured Ehrlich–Schwoebel barriers it is 0.15 eV (120% of their mean size), with 0.68 eV the worst. PBEsol's are 39% and 136%, and RPBE's 30% and 98%. Always guessing the median measured value would err by 18% and 0.05 eV (44%), so both miss our marks. It was noticed afterwards that one measured descent probably counts from a trap at the step's brink. Counted so, r²SCAN+rVV10's median error falls to 0.10 eV (85%), which still misses. Real steps have kinks, at which descent can be easier."], "members": [{"member": "a B step (with a triangular microfacet) of Re(0001)", "r²SCAN+rVV10": 1.273, "PBEsol": 1.257, "RPBE": 1.133}, {"member": "an A step (with a square microfacet) of Re(0001)", "r²SCAN+rVV10": 0.844, "PBEsol": 0.847, "RPBE": 0.76}], "agreement": {"margin": 0.02, "all methods": {"on_each_member's_sign": {"agree": 2, "disagree": 0}, "on_each_pair's_order": {"agree": 1, "disagree": 0}}, "PBEsol against r²SCAN+rVV10": {"on_each_member's_sign": {"agree": 2, "disagree": 0}, "on_each_pair's_order": {"agree": 1, "disagree": 0}, "mean_difference": -0.0065, "mean_absolute_difference_as_percent_of_the_mean_size": 0.9, "mean_absolute_difference_in_changes_between_members_as_percent_of_their_mean_size": 4.4}, "RPBE against r²SCAN+rVV10": {"on_each_member's_sign": {"agree": 2, "disagree": 0}, "on_each_pair's_order": {"agree": 1, "disagree": 0}, "mean_difference": -0.112, "mean_absolute_difference_as_percent_of_the_mean_size": 10.6, "mean_absolute_difference_in_changes_between_members_as_percent_of_their_mean_size": 13.1}}}, {"quantity": "Ehrlich–Schwoebel barrier, by exchange, in eV", "methods_and_checks": ["Plane-wave PAW in the DFT code. Sites and paths were searched on a learned potential that was corrected to each member's first method, and were converged in every semilocal one, while any hybrid's values are single points. The steps lie only four to six rows apart, and wider terraces weren't tried. That, the slab's thinness and its k-mesh can each move a small value by a large part of itself. An Ehrlich–Schwoebel barrier is the descent's saddle less that of the terrace's hop. Against 5 measured barriers along steps, r²SCAN+rVV10's median error is 35% (0.27 eV), and against 10 measured Ehrlich–Schwoebel barriers it is 0.15 eV (120% of their mean size), with 0.68 eV the worst. PBEsol's are 39% and 136%, and RPBE's 30% and 98%. Always guessing the median measured value would err by 18% and 0.05 eV (44%), so both miss our marks. It was noticed afterwards that one measured descent probably counts from a trap at the step's brink. Counted so, r²SCAN+rVV10's median error falls to 0.10 eV (85%), which still misses. Real steps have kinks, at which descent can be easier."], "members": [{"member": "a B step (with a triangular microfacet) of Re(0001)", "r²SCAN+rVV10": 0.832, "PBEsol": 0.81, "RPBE": 0.792}, {"member": "an A step (with a square microfacet) of Re(0001)", "r²SCAN+rVV10": 0.585, "PBEsol": 0.536, "RPBE": 0.562}], "agreement": {"margin": 0.02, "all methods": {"on_each_member's_sign": {"agree": 2, "disagree": 0}, "on_each_pair's_order": {"agree": 1, "disagree": 0}}, "PBEsol against r²SCAN+rVV10": {"on_each_member's_sign": {"agree": 2, "disagree": 0}, "on_each_pair's_order": {"agree": 1, "disagree": 0}, "mean_difference": -0.0355, "mean_absolute_difference_as_percent_of_the_mean_size": 5.0, "mean_absolute_difference_in_changes_between_members_as_percent_of_their_mean_size": 10.9}, "RPBE against r²SCAN+rVV10": {"on_each_member's_sign": {"agree": 2, "disagree": 0}, "on_each_pair's_order": {"agree": 1, "disagree": 0}, "mean_difference": -0.0315, "mean_absolute_difference_as_percent_of_the_mean_size": 4.4, "mean_absolute_difference_in_changes_between_members_as_percent_of_their_mean_size": 6.9}}}, {"quantity": "energy at the step's foot, from the terrace, in eV", "methods_and_checks": ["Plane-wave PAW in the DFT code. Sites and paths were searched on a learned potential that was corrected to each member's first method, and were converged in every semilocal one, while any hybrid's values are single points. The steps lie only four to six rows apart, and wider terraces weren't tried. That, the slab's thinness and its k-mesh can each move a small value by a large part of itself. It is negative where the step's foot binds the adatom more strongly than the terrace does. It wasn't checked against measurements."], "members": [{"member": "a B step (with a triangular microfacet) of Re(0001)", "r²SCAN+rVV10": -0.956, "PBEsol": -0.967, "RPBE": -0.793}, {"member": "an A step (with a square microfacet) of Re(0001)"}]}, {"quantity": "adsorption energy at the step's foot, in eV", "methods_and_checks": ["Plane-wave PAW in the DFT code. Sites and paths were searched on a learned potential that was corrected to each member's first method, and were converged in every semilocal one, while any hybrid's values are single points. The steps lie only four to six rows apart, and wider terraces weren't tried. That, the slab's thinness and its k-mesh can each move a small value by a large part of itself. An adsorption energy is from the clean slab and the free atom, and is negative where the atom binds. Against 26 measured adsorption energies of metal atoms, nearly all on metals, r²SCAN+rVV10's median error is 26% (0.53 eV; always guessing the measured median gives 15%), and it binds too strongly in 21. That misses our mark of 10%."], "members": [{"member": "a B step (with a triangular microfacet) of Re(0001)", "r²SCAN+rVV10": -7.113, "PBEsol": -7.937, "RPBE": -6.587}, {"member": "an A step (with a square microfacet) of Re(0001)", "r²SCAN+rVV10": -7.448, "PBEsol": -8.284, "RPBE": -6.938}], "agreement": {"margin": 0.02, "all methods": {"on_each_member's_sign": {"agree": 2, "disagree": 0}, "on_each_pair's_order": {"agree": 1, "disagree": 0}}, "PBEsol against r²SCAN+rVV10": {"on_each_member's_sign": {"agree": 2, "disagree": 0}, "on_each_pair's_order": {"agree": 1, "disagree": 0}, "mean_difference": -0.83, "mean_absolute_difference_as_percent_of_the_mean_size": 11.4, "mean_absolute_difference_in_changes_between_members_as_percent_of_their_mean_size": 3.6}, "RPBE against r²SCAN+rVV10": {"on_each_member's_sign": {"agree": 2, "disagree": 0}, "on_each_pair's_order": {"agree": 1, "disagree": 0}, "mean_difference": 0.518, "mean_absolute_difference_as_percent_of_the_mean_size": 7.1, "mean_absolute_difference_in_changes_between_members_as_percent_of_their_mean_size": 4.8}}}]}